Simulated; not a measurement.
{"formula": "CaAu2Al2", "space_group": "I4/mmm", "property": "Mössbauer parameters", "of": {"nucleus": "197Au"}, "method": {"name": "r²SCAN", "program": "dft", "known_error": "Those of linear gold(I) were 11 to 38% too small, and those of square-planar gold(III) up to 1.9 mm/s off, most of all where the measured one is near zero."}, "notes": ["Spin–orbit coupling is left out, which can move the gradients at and beside Au. In our tests it moved some heavy elements' by next to nothing, and Bi's in Bi₂Se₃ by over half.", "The line was fitted to shifts from −1.47 to +2.45 mm/s, so one outside that range may be further off."], "structure": {"cell": {"a": 4.209, "c": 11.431}, "sites": [["Ca", "2a", 0, 0, 0], ["Au", "4e", 0, 0, 0.3787], ["Al", "4d", 0, 0.5, 0.25]], "relaxed_in": "r²SCAN", "starting_structure": "a calculated one from the Open Quantum Materials Database"}, "values": {"sites": {"Au": {"isomer_shift_mm_per_s": null, "quadrupole_splitting_mm_per_s": -0.61, "Vzz_1e21_V_per_m2": -5.77, "asymmetry": 0, "Vzz_axis": "along c (towards a neighbouring Au)"}}}, "ground_state": {"method": "r²SCAN", "program": "dft", "energy_above_hull_meV_per_atom": 0, "magnetic_order": "none"}, "notes_on_the_results": {"notes": ["The parameters are for atoms at rest. Velocities are for the γ ray of 77.3 keV. The splitting has the sign of eQVzz, for the ground level's tabulated quadrupole moment Q of +547 mb (Stone, IAEA, INDC(NDS)-0833, 2021).", "At Au the isomer shift comes out as +5.52 mm/s.", "By Löwdin's projections in the DFT code, Au's d orbitals hold 9.59 electrons, and dxy + dx²−y² − (dxz + dyz)/2 − dz² is −0.02, with z along the axis of Vzz. These counts move charge from anions to cations, so they compare only between sites with like neighbours, and to about 0.03 electron. A positive imbalance makes Vzz more positive, but uneven p orbitals, which aren't counted, often outweigh it.", "The isomer shift is against a source in Pt, from the density at the nucleus by a straight line that is fitted to the measured shifts of 12 sites. It misses those by nearly a fifth of their range, so the shift isn't given as a value."]}, "run_times": {"this_property": ["r²SCAN single point with electric field gradients (5 atoms, 4,000 k-points): 68 s on 4 vCPUs (Intel Xeon).", "r²SCAN single point with electric field gradients on a coarser k-mesh as a check (5 atoms, 1,944 k-points): 46 s on 4 vCPUs (Intel Xeon).", "r²SCAN single point (5 atoms, 864 k-points): 15 s on 4 vCPUs (Intel Xeon).", "Together these used 8.6 vCPU-minutes."]}}